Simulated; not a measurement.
{"formula": "C8H12N2O3", "space_group": "P2_1", "property": "Bader charges", "method": {"name": "r²SCAN+rVV10, with Bader's analysis of the density", "program": "our DFT code", "known_error": "In our tests on over 100 crystals, our DFT code's and VASP's mean charges of an element differed by 0.01 e in the median, and by about 0.3 e at most, in perchlorates, where our DFT code's match a calculation with all the electrons."}, "notes": ["Sites are numbered by element in the order of the structure's list, and are given only where an element's atoms differ by 0.05 e or more.", "A Bader charge is not an oxidation state: in a salt it's usually smaller, and in an alloy it also counts how the atoms share the space.", "Our own script averages the atoms' charges, and gives any maximum of the density on a bond between two like atoms of a non-metal or metalloid to those atoms.", "The remaining notes are on the crystal's structure and ground state.", "In a crystal of molecules, the gap in r²SCAN+rVV10 was typically 35 to 45% narrower than by G₀W₀ in our tests."], "structure": {"cell": {"a": 6.326, "b": 8.57, "c": 7.054, "beta": 99.99}, "sites": [["C", "2a", 0.0015, 0, 0.3456], ["C", "2a", 0.1176, 0.518, 0.1591], ["C", "2a", 0.2762, 0.4374, 0.3159], ["C", "2a", 0.2974, 0.5583, 0.4806], ["C", "2a", 0.2953, 0.746, 0.0212], ["C", "2a", 0.3687, 0.6845, 0.355], ["C", "2a", 0.4556, 0.1073, 0.7354], ["C", "2a", 0.4798, 0.1732, 0.9399], ["H", "2a", 0.0474, 0.0111, 0.8161], ["H", "2a", 0.0287, 0.7014, 0.5035], ["H", "2a", 0.0651, 0.7636, 0.2115], ["H", "2a", 0.1265, 0.4764, 0.015], ["H", "2a", 0.2379, 0.3168, 0.3447], ["H", "2a", 0.1984, 0.7161, 0.883], ["H", "2a", 0.3016, 0.8722, 0.038], ["H", "2a", 0.2959, 0.1205, 0.6507], ["H", "2a", 0.3584, 0.2618, 0.9477], ["H", "2a", 0.3974, 0.8017, 0.4128], ["H", "2a", 0.4278, 0.5271, 0.5973], ["H", "2a", 0.4604, 0.0817, 0.0427], ["O", "2a", 0.0892, 0.3667, 0.6939], ["O", "2a", 0.1708, 0.045, 0.2941], ["O", "2a", 0.4852, 0.4425, 0.2636], ["N", "2a", 0.1038, 0.6001, 0.5492], ["N", "2a", 0.1902, 0.6868, 0.1804]], "relaxed_in": "r²SCAN+rVV10", "starting_structure": "a measured one from the Crystallography Open Database"}, "values": {"mean_charges_e": {"C": 0.53, "H": 0.15, "O": -1.22, "N": -1.18}, "charges_of_unlike_sites_e": {"C1": 2.16, "C2": 0.22, "C3": 0.48, "C4": 0.42, "C5": 0.27, "C6": 0.22, "C7": 0.44, "C8": 0.0, "H1": 0.06, "H2": 0.46, "H3": 0.54, "H4": 0.09, "H5": 0.11, "H6": 0.07, "H7": 0.07, "H8": 0.08, "H9": 0.07, "H10": 0.12, "H11": 0.08, "H12": 0.04, "O1": -1.29, "O2": -1.3, "O3": -1.07, "N1": -1.29, "N2": -1.07}, "mean_basin_volumes_Å3": {"C": 7.0, "H": 5.2, "O": 15.8, "N": 11.0}}, "ground_state": {"method": "r²SCAN+rVV10", "program": "our DFT code", "energy_above_hull_meV_per_atom": 180, "magnetic_order": "none"}, "notes_on_the_results": {"notes": ["The remaining notes are on the crystal's structure and ground state.", "Its volume ends 5% smaller than in the measured structure from which it began. The calculation leaves out thermal and zero-point expansion."]}, "run_times": {"this_property": ["Our DFT code, r²SCAN+rVV10 single point with Bader charges (50 atoms, 108 k-points): 22 s on 16 vCPUs (Intel Xeon)."]}}